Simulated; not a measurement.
{"formula": "BaTe3", "space_group": "P-42_1m", "property": "Raman spectrum", "method": {"name": "harmonic modes at Γ, from force constants by displacements in r²SCAN+rVV10, and Born charges and Raman tensors by perturbation theory in r²SCAN, with Placzek's formula for a powder's areas at 532 nm and 300 K, off resonance", "program": "The DFT code, with our own scripts for the modes, their symmetries and their areas", "known_error": "In our tests on 40 insulators, half of 110 measured Raman lines were met within 1.4%, and nine in ten within 7%; the line of largest area was the one that is measured strongest in 8 of 10 crystals (whose spectra we took from memory), and no efficiency was set against a measured one."}, "notes": ["Strongest means of largest area. Widths aren't calculated, and a narrow line may stand taller.", "Only a few kinds of bond are examined in naming a mode's motion, so it may also stretch others.", "Polar modes are given at their transverse frequencies, with only the Raman area that is scattered within about 15 cm⁻¹ of those. Their longitudinal and oblique waves scatter at other frequencies, and are left out of the lines, the total and the shares.", "The values leave out spin–orbit coupling.", "The remaining notes are on the crystal's structure and ground state.", "Without spin–orbit coupling, a narrow gap in r²SCAN+rVV10 of a compound of Sb, Te, Hg or Tl can be too wide as well as too narrow."], "caution": "Some of these results are doubtful; see the notes after them.", "values": {"lines_allowed_by_symmetry": 14, "strongest_line_cm-1": 144, "strongest_line_percent_of_area": 49, "strongest_line_efficiency_1e-9_per_cm_per_sr": 86000, "total_efficiency_1e-9_per_cm_per_sr": 170000, "lines": [{"frequency_cm-1": 43, "symmetry": "A1", "area_percent_of_strongest": null, "kinetic_energy_and_motion": "Te 100%; shifts Te₃ groups"}, {"frequency_cm-1": 47, "symmetry": "E", "area_percent_of_strongest": null, "kinetic_energy_and_motion": "Te 61%, Ba 39%; shifts Te₃ groups"}, {"frequency_cm-1": 62, "symmetry": "E", "area_percent_of_strongest": "<1", "kinetic_energy_and_motion": "Ba 63%, Te 37%"}, {"frequency_cm-1": 64, "symmetry": "A1", "area_percent_of_strongest": 56, "kinetic_energy_and_motion": "Te 100%; bends Te₃ groups"}, {"frequency_cm-1": 66, "symmetry": "B1", "area_percent_of_strongest": "<1", "kinetic_energy_and_motion": "Ba 97%"}, {"frequency_cm-1": 67, "symmetry": "B2", "area_percent_of_strongest": "<1", "kinetic_energy_and_motion": "Te 69%, Ba 31%"}, {"frequency_cm-1": 77, "symmetry": "E", "area_percent_of_strongest": 4, "kinetic_energy_and_motion": "Te 56%, Ba 44%"}, {"frequency_cm-1": 80, "symmetry": "B1", "area_percent_of_strongest": 1, "kinetic_energy_and_motion": "Te 97%; turns Te₃ groups"}, {"frequency_cm-1": 84, "symmetry": "B2", "area_percent_of_strongest": "<1", "kinetic_energy_and_motion": "Te 58%, Ba 42%"}, {"frequency_cm-1": 84, "symmetry": "E", "area_percent_of_strongest": "<1", "kinetic_energy_and_motion": "Te 95%; turns Te₃ groups"}, {"frequency_cm-1": 102, "symmetry": "E", "area_percent_of_strongest": 3, "kinetic_energy_and_motion": "Te 79%, Ba 21%"}, {"frequency_cm-1": 144, "symmetry": "A1", "area_percent_of_strongest": 100, "kinetic_energy_and_motion": "Te 100%; stretches Te–Te symmetrically"}, {"frequency_cm-1": 150, "symmetry": "B2", "area_percent_of_strongest": 22, "kinetic_energy_and_motion": "Te 99%; stretches Te–Te symmetrically"}, {"frequency_cm-1": 166, "symmetry": "E", "area_percent_of_strongest": 13, "kinetic_energy_and_motion": "Te 99%; stretches Te–Te antisymmetrically"}], "optical_modes_by_where_symmetry_allows_them": {"Raman": "3A1 + 2B1", "Raman and infrared": "3B2 + 6E", "neither Raman nor infrared": "A2"}, "mean_electronic_permittivity": 11.25}, "structure": {"cell": {"a": 7.967, "c": 4.415}, "sites": [["Ba", "2a", 0, 0, 0], ["Te", "2c", 0, 0.5, 0.1175], ["Te", "4e", 0.2001, 0.7001, 0.4961]], "relaxed_in": "r²SCAN+rVV10", "starting_structure": "a calculated one from the Materials Project"}, "ground_state": {"method": "r²SCAN+rVV10", "program": "dft", "energy_above_hull_meV_per_atom": 0, "magnetic_order": "none"}, "notes_on_the_results": {"notes": ["Its lines under 50 cm⁻¹ aren't counted among the strongest, in the shares or in the efficiencies. They lie close to the laser's own line, and their areas go nearly as the inverse square of an unsure frequency. As calculated, and in percent of the strongest line above 50 cm⁻¹, those areas are 62 at 43 and 1 at 47 cm⁻¹.", "In the vibration at 144 cm⁻¹, with the largest move of an atom taken as 0.1 Å, the first-order changes of length include +0.16 Å for Te–Te (2.81 Å long) and −0.05 to +0.02 Å for Ba–Te (3.61 to 4.02 Å long, and changing most at 3.63).", "For the three strongest lines above 50 cm⁻¹, the sites with at least 15% of the kinetic energy are: Te2 (67%) and Te1 (33%) in the A1 line at 144 cm⁻¹; Te2 (95%) in the A1 line at 64 cm⁻¹; Te2 (75%) and Te1 (24%) in the B2 line at 150 cm⁻¹. An element's sites are numbered in the structure's order.", "With a least direct gap of only 1.17 eV in r²SCAN+rVV10, the Raman strengths are rough, and in our test a gap of 1.2 eV gave ZnO the wrong strongest line. They grow fast as a gap narrows, so any error in the gap shows in them, and a laser of 2.33 eV that is near the real gap, or above it, gives other strengths, by resonance.", "A separate calculation of its harmonic spectrum, by frozen waves, found no imaginary mode at its own wavevectors."]}, "run_times": {"this_property": ["r²SCAN+rVV10 finite-difference Γ-point phonons with their ground state (8 atoms, 80 k-points): 48 s on 16 vCPUs (AMD EPYC).", "r²SCAN DFPT permittivity and Born charges with their ground state (8 atoms, 80 k-points, further k-points of its own for the field's response): 21 s on 16 vCPUs (AMD EPYC).", "r²SCAN DFPT Raman tensors and χ⁽²⁾ with their ground state (8 atoms, 45 k-points, 360-point k-mesh for the density and further k-points of its own for the field's response): 3.9 min on 16 vCPUs (AMD EPYC).", "Together these used 81 vCPU-minutes."]}}